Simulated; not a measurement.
{"series": "A free film of α (corundum, R-3c) Ga2O3 with (10-10) faces, 10 layers of cations thick, at its crystal's own lattice, with n × (H2O taken up) on each face of the cell", "what_changes": "the number n", "about": "These values are gathered from the members' own records, and the series may have further members that aren't given here. A pair of members is compared in the methods that have both. The methods disagree on it if two put it in opposite orders, each by more than any stated margin, and it's otherwise too close to tell if one is within that margin. Signs are counted likewise. A percentage is null where the mean size is within the margin. Agreement between methods doesn't show that they're right.", "quantities": [{"quantity": "the mean surface energy of its two faces, against free H2O at 0 K, in J/m²", "methods_and_checks": ["Single points, in VASP unless another code is named, on r²SCAN+rVV10 structures that the learned potential PET-MAD searched, at 0 K with static nuclei. One-shot HSE06 is HSE06's energy and levels on r²SCAN+rVV10's orbitals, without self-consistency. r²SCAN+rVV10's adsorption energies of water, with no vibrations, against 10 heats measured on oxides' powders: 39% off on average (our mark is 25%), and 10 are too large in size; the changes between them are 59% off (mark 50%), and 26 of 33 go the right way. This missed our marks. r²SCAN+rVV10's adsorption energies of water and ammonia, with no vibrations, against 6 from thermal desorption off single faces of TiO2 and MgO: 24% off on average (our mark is 25%), and 5 are too large in size; the changes between them are 40% off (mark 50%), and 6 of 6 go the right way. This met our marks. r²SCAN+rVV10's surface energies with water, against 7 measured on powders: 62% off on average (our mark is 25%), and 0 are too large in size; the changes between them are 92% off (mark 50%), and 13 of 17 go the right way. This missed our marks. A search with twice the effort, from another seed, found a lower form, by over 0.02 J/m², in 3 of 34 films with an ending or moved ions that keep their phase. The largest gain was 0.09 J/m², or 8% of their mean surface energy. The records give the forms so found, but a film with no such start may have missed as much."], "members": [{"member": "n = 3", "note": "It was cut through a plane of cations, which left at least one face grooved or stepped, with its outer plane only partly filled. Its layers here are equal groups of cations in order of their heights as cut, and one may span two planes. The bare film that its change counts from lies on another cut of the crystal, so that change includes rearranging the film from one cut to the other.", "r²SCAN+rVV10": 0.672, "r²SCAN": 0.5, "PBEsol": 0.365, "LDA": 0.306}, {"member": "n = 7", "note": "It was cut through a plane of cations, which left at least one face grooved or stepped, with its outer plane only partly filled. Its layers here are equal groups of cations in order of their heights as cut, and one may span two planes. The bare film that its change counts from lies on another cut of the crystal, so that change includes rearranging the film from one cut to the other. Some of its molecules are on no cation, and its levels depend on how those are turned, so they aren't compared.", "r²SCAN+rVV10": -0.523, "r²SCAN": -0.543, "PBEsol": -0.622, "LDA": -1.049}], "agreement": {"margin": 0.02, "all methods": {"on_each_member's_sign": {"agree": 2, "disagree": 0}, "on_each_pair's_order": {"agree": 1, "disagree": 0}}, "r²SCAN against r²SCAN+rVV10": {"on_each_member's_sign": {"agree": 2, "disagree": 0}, "on_each_pair's_order": {"agree": 1, "disagree": 0}, "mean_difference": -0.096, "mean_absolute_difference_as_percent_of_the_mean_size": 16.1, "mean_absolute_difference_in_changes_between_members_as_percent_of_their_mean_size": 12.7}, "PBEsol against r²SCAN+rVV10": {"on_each_member's_sign": {"agree": 2, "disagree": 0}, "on_each_pair's_order": {"agree": 1, "disagree": 0}, "mean_difference": -0.203, "mean_absolute_difference_as_percent_of_the_mean_size": 34.0, "mean_absolute_difference_in_changes_between_members_as_percent_of_their_mean_size": 17.4}, "LDA against r²SCAN+rVV10": {"on_each_member's_sign": {"agree": 2, "disagree": 0}, "on_each_pair's_order": {"agree": 1, "disagree": 0}, "mean_difference": -0.446, "mean_absolute_difference_as_percent_of_the_mean_size": 74.6, "mean_absolute_difference_in_changes_between_members_as_percent_of_their_mean_size": 13.4}}}, {"quantity": "the film's energy over the compound's usual crystal, against free H2O at 0 K, in meV per cation", "methods_and_checks": ["Single points, in VASP unless another code is named, on r²SCAN+rVV10 structures that the learned potential PET-MAD searched, at 0 K with static nuclei. One-shot HSE06 is HSE06's energy and levels on r²SCAN+rVV10's orbitals, without self-consistency. r²SCAN+rVV10's adsorption energies of water, with no vibrations, against 10 heats measured on oxides' powders: 39% off on average (our mark is 25%), and 10 are too large in size; the changes between them are 59% off (mark 50%), and 26 of 33 go the right way. This missed our marks. r²SCAN+rVV10's adsorption energies of water and ammonia, with no vibrations, against 6 from thermal desorption off single faces of TiO2 and MgO: 24% off on average (our mark is 25%), and 5 are too large in size; the changes between them are 40% off (mark 50%), and 6 of 6 go the right way. This met our marks. r²SCAN+rVV10's surface energies with water, against 7 measured on powders: 62% off on average (our mark is 25%), and 0 are too large in size; the changes between them are 92% off (mark 50%), and 13 of 17 go the right way. This missed our marks. A search with twice the effort, from another seed, found a lower form, by over 0.02 J/m², in 3 of 34 films with an ending or moved ions that keep their phase. The largest gain was 0.09 J/m², or 8% of their mean surface energy. The records give the forms so found, but a film with no such start may have missed as much."], "members": [{"member": "n = 3", "note": "It was cut through a plane of cations, which left at least one face grooved or stepped, with its outer plane only partly filled. Its layers here are equal groups of cations in order of their heights as cut, and one may span two planes. The bare film that its change counts from lies on another cut of the crystal, so that change includes rearranging the film from one cut to the other.", "r²SCAN+rVV10": 139.2, "r²SCAN": 133.1, "PBEsol": 101.2, "LDA": 57.9}, {"member": "n = 7", "note": "It was cut through a plane of cations, which left at least one face grooved or stepped, with its outer plane only partly filled. Its layers here are equal groups of cations in order of their heights as cut, and one may span two planes. The bare film that its change counts from lies on another cut of the crystal, so that change includes rearranging the film from one cut to the other. Some of its molecules are on no cation, and its levels depend on how those are turned, so they aren't compared.", "r²SCAN+rVV10": -110.8, "r²SCAN": -85.1, "PBEsol": -105.5, "LDA": -225.8}], "agreement": {"margin": 3.0, "all methods": {"on_each_member's_sign": {"agree": 2, "disagree": 0}, "on_each_pair's_order": {"agree": 1, "disagree": 0}}, "r²SCAN against r²SCAN+rVV10": {"on_each_member's_sign": {"agree": 2, "disagree": 0}, "on_each_pair's_order": {"agree": 1, "disagree": 0}, "mean_difference": 9.8, "mean_absolute_difference_as_percent_of_the_mean_size": 12.7, "mean_absolute_difference_in_changes_between_members_as_percent_of_their_mean_size": 12.7}, "PBEsol against r²SCAN+rVV10": {"on_each_member's_sign": {"agree": 2, "disagree": 0}, "on_each_pair's_order": {"agree": 1, "disagree": 0}, "mean_difference": -16.3, "mean_absolute_difference_as_percent_of_the_mean_size": 17.3, "mean_absolute_difference_in_changes_between_members_as_percent_of_their_mean_size": 17.3}, "LDA against r²SCAN+rVV10": {"on_each_member's_sign": {"agree": 2, "disagree": 0}, "on_each_pair's_order": {"agree": 1, "disagree": 0}, "mean_difference": -98.2, "mean_absolute_difference_as_percent_of_the_mean_size": 78.5, "mean_absolute_difference_in_changes_between_members_as_percent_of_their_mean_size": 13.5}}}, {"quantity": "the energy of the change from the bare film, against free H2O at 0 K, in eV for each (H2O taken up)", "methods_and_checks": ["Single points, in VASP unless another code is named, on r²SCAN+rVV10 structures that the learned potential PET-MAD searched, at 0 K with static nuclei. One-shot HSE06 is HSE06's energy and levels on r²SCAN+rVV10's orbitals, without self-consistency. r²SCAN+rVV10's adsorption energies of water, with no vibrations, against 10 heats measured on oxides' powders: 39% off on average (our mark is 25%), and 10 are too large in size; the changes between them are 59% off (mark 50%), and 26 of 33 go the right way. This missed our marks. r²SCAN+rVV10's adsorption energies of water and ammonia, with no vibrations, against 6 from thermal desorption off single faces of TiO2 and MgO: 24% off on average (our mark is 25%), and 5 are too large in size; the changes between them are 40% off (mark 50%), and 6 of 6 go the right way. This met our marks. r²SCAN+rVV10's surface energies with water, against 7 measured on powders: 62% off on average (our mark is 25%), and 0 are too large in size; the changes between them are 92% off (mark 50%), and 13 of 17 go the right way. This missed our marks. A search with twice the effort, from another seed, found a lower form, by over 0.02 J/m², in 3 of 34 films with an ending or moved ions that keep their phase. The largest gain was 0.09 J/m², or 8% of their mean surface energy. The records give the forms so found, but a film with no such start may have missed as much."], "members": [{"member": "n = 3", "note": "It was cut through a plane of cations, which left at least one face grooved or stepped, with its outer plane only partly filled. Its layers here are equal groups of cations in order of their heights as cut, and one may span two planes. The bare film that its change counts from lies on another cut of the crystal, so that change includes rearranging the film from one cut to the other.", "r²SCAN+rVV10": -1.896, "r²SCAN": -1.771, "PBEsol": -1.722, "LDA": -2.17}, {"member": "n = 7", "note": "It was cut through a plane of cations, which left at least one face grooved or stepped, with its outer plane only partly filled. Its layers here are equal groups of cations in order of their heights as cut, and one may span two planes. The bare film that its change counts from lies on another cut of the crystal, so that change includes rearranging the film from one cut to the other. Some of its molecules are on no cation, and its levels depend on how those are turned, so they aren't compared.", "r²SCAN+rVV10": -1.527, "r²SCAN": -1.382, "PBEsol": -1.328, "LDA": -1.74}], "agreement": {"margin": 0.03, "all methods": {"on_each_member's_sign": {"agree": 2, "disagree": 0}, "on_each_pair's_order": {"agree": 1, "disagree": 0}}, "r²SCAN against r²SCAN+rVV10": {"on_each_member's_sign": {"agree": 2, "disagree": 0}, "on_each_pair's_order": {"agree": 1, "disagree": 0}, "mean_difference": 0.135, "mean_absolute_difference_as_percent_of_the_mean_size": 7.9, "mean_absolute_difference_in_changes_between_members_as_percent_of_their_mean_size": 5.4}, "PBEsol against r²SCAN+rVV10": {"on_each_member's_sign": {"agree": 2, "disagree": 0}, "on_each_pair's_order": {"agree": 1, "disagree": 0}, "mean_difference": 0.186, "mean_absolute_difference_as_percent_of_the_mean_size": 10.9, "mean_absolute_difference_in_changes_between_members_as_percent_of_their_mean_size": 6.8}, "LDA against r²SCAN+rVV10": {"on_each_member's_sign": {"agree": 2, "disagree": 0}, "on_each_pair's_order": {"agree": 1, "disagree": 0}, "mean_difference": -0.244, "mean_absolute_difference_as_percent_of_the_mean_size": 14.2, "mean_absolute_difference_in_changes_between_members_as_percent_of_their_mean_size": 16.5}}}, {"quantity": "the mean surface stress, in N/m", "methods_and_checks": ["Single points, in VASP unless another code is named, on r²SCAN+rVV10 structures that the learned potential PET-MAD searched, at 0 K with static nuclei. One-shot HSE06 is HSE06's energy and levels on r²SCAN+rVV10's orbitals, without self-consistency. It hasn't been checked against measurements. A search with twice the effort, from another seed, found a lower form, by over 0.02 J/m², in 3 of 34 films with an ending or moved ions that keep their phase. The largest gain was 0.09 J/m², or 8% of their mean surface energy. The records give the forms so found, but a film with no such start may have missed as much."], "members": [{"member": "n = 3", "note": "It was cut through a plane of cations, which left at least one face grooved or stepped, with its outer plane only partly filled. Its layers here are equal groups of cations in order of their heights as cut, and one may span two planes. The bare film that its change counts from lies on another cut of the crystal, so that change includes rearranging the film from one cut to the other.", "r²SCAN+rVV10": -2.56}, {"member": "n = 7", "note": "It was cut through a plane of cations, which left at least one face grooved or stepped, with its outer plane only partly filled. Its layers here are equal groups of cations in order of their heights as cut, and one may span two planes. The bare film that its change counts from lies on another cut of the crystal, so that change includes rearranging the film from one cut to the other. Some of its molecules are on no cation, and its levels depend on how those are turned, so they aren't compared.", "r²SCAN+rVV10": -0.91}]}]}